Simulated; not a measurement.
{"what": "The passage of one Ir atom through monolayer 1H-MoS₂ with no defect.", "series": ["Metals through monolayer 1H-MoS₂ with no defect (the metal changes)", "Ir through monolayer 1H-MoS₂ with no defect, under biaxial tension (the strain changes)", "Ir through openings in monolayer 1H-MoS₂ (the opening changes)", "Ir through sheets with no defect (the sheet changes)"], "method": "Plane-wave PAW DFT in our DFT code, with a smooth cutoff about 570 eV, Gaussian smearing of 0.01 eV, a dipole correction and a search for lower electronic states at each minimum and top. Structures, and every value that names no other method, are from r²SCAN+rVV10 on Γ alone, at its own lattice constant. The values of HSE06+rVV10, rev-vdW-DF2, RPBE are single points at those structures, and not their own minima or saddles. HSE06's rVV10 has our DFT code's own fitted damping. RPBE has no dispersion. Each value under energies includes the change that r²SCAN+rVV10 gave on a Γ-centred 3×3 k-mesh. The periodic cell is neutral, with one guest, and the sheet free-standing, with no substrate, metal film or field. Energies are static, with no zero-point or thermal terms, and with collinear spin and no spin–orbit coupling.", "search": "The learned potential PET-MAD-S 1.6 proposed the structures: it dropped the atom on up to ten spots of each face (or of one, where they're alike) and put it at 16 random places in the sheet, all within 2.4 Å of the cell's middle, and relaxed 11 ways through, of which 1 had its minima relaxed in DFT. The minima and tops given here were then relaxed in r²SCAN+rVV10, with every atom free and the cell fixed, the tops by a climbing elastic band. The atom was also dropped on any of the usual sites that those lacked in r²SCAN+rVV10 itself. The path is the lowest over all those hops, which may be joined through copies by symmetry. Hops that looked far lower than the highest weren't climbed. No path was tried on which the atom stays behind in place of one of the sheet's, so a lower route may exist.", "lab_check": "The barriers are unchecked, as we found no measured one for a metal's passage through a known opening. Against related measurements, mostly on supported sheets or bulk crystals, r²SCAN+rVV10 missed two of our marks. Taking a top under the free atom's energy plus 0.3 eV as passable, it gave 4 of 5 reported outcomes (3 of them inferred with DFT's help), but not the only one that was blocked, Au at bilayer silica. For K on graphene it gave a binding 46% (0.46 eV) stronger, and a height just over 7% lower, than those on graphite, against marks of 25% and 7%. It met our marks on 6 bond lengths in graphene's holes (1.2% off on average; 4 are EXAFS fits of N-doped carbon powders) and on adatoms' sites and magnetism (5 of 6 right, but not Co's site).", "known_errors": "The search can miss a lower path or minimum. A second one, with other random starts and twice the effort, moved 5 of 58 random cases' barriers by over 0.1 eV: one down by 0.4 eV (53%), and four up by 8 to 14%. Another learned potential led DFT to a barrier over 0.1 eV lower in 2 of 27 (by 4 to 5%), and to such a deeper minimum in 1 of 28 (by 7% of its binding). Cells about twice as large moved 10 barriers by 0.05 eV on average (1.5% of their mean, but 45% of the smallest), and their binding energies by up to 7%, though the cases that depend most on the k-mesh weren't among them. In 4 cases VASP, on the same structures, differed by up to 0.02 eV in the barrier (at most 8%) and up to 0.13 eV in the binding energy (29% of that one).", "definitions": "A minimum counts if the guest has pulled none of the sheet's atoms from its place, or else only where no other was found. A landing is the lowest such one that an atom dropped from that side relaxed into, which can lie within the sheet, or at which the proposed paths stopped at over 2.1 Å from the middle on that side, if the way from there has the same top. A barrier is the path's top over that landing, so it leaves out the energy to get away again afterwards. The binding energy is the free atom's and the empty sheet's, less that of the deepest minimum that counts, which needn't lie on the path. A height is over the sheet's middle plane, as that lies about the atom. The solid metal is fcc Ir.", "empty_sheet": {"cell": "Mo27S54", "unstrained_lattice_constant_A": 3.172, "faces_are_alike": true, "widest_straight_channel_radius_to_the_nuclei_A": 1.83, "cell_moment_muB": {"r²SCAN+rVV10": 0.0, "HSE06+rVV10": 0.0, "rev-vdW-DF2": 0.0, "RPBE": 0.0}, "highest_filled_and_lowest_empty_level_from_the_upper_vacuum_eV": {"r²SCAN+rVV10": [-6.17, -4.39], "HSE06+rVV10": [-6.45, -4.27]}}, "free_atom_moment_muB": {"r²SCAN+rVV10": 3.0, "HSE06+rVV10": 3.0, "rev-vdW-DF2": 3.0, "RPBE": 3.0}, "energies": {"barrier_from_above_eV": {"r²SCAN+rVV10": 3.2, "HSE06+rVV10": 2.74, "rev-vdW-DF2": 3.19, "RPBE": 3.58}, "binding_energy_eV": {"r²SCAN+rVV10": 3.2, "HSE06+rVV10": 3.03, "rev-vdW-DF2": 3.45, "RPBE": 2.45}, "top_over_the_free_atom_eV": {"r²SCAN+rVV10": 0.0, "HSE06+rVV10": -0.28, "rev-vdW-DF2": -0.26, "RPBE": 1.13}, "deepest_minimum_over_the_solid_metal_eV": {"r²SCAN+rVV10": 4.38}, "top_over_the_solid_metal_eV": {"r²SCAN+rVV10": 7.58}}, "agreement": {"barrier_from_above": "The 4 functionals span 0.84 eV (26% of r²SCAN+rVV10's value), and agree on the sign.", "binding_energy": "The 4 functionals span 1.00 eV (31% of r²SCAN+rVV10's value), and agree on the sign.", "top_over_the_free_atom": "The 4 functionals span 1.41 eV, and differ in sign."}, "rates": {"about": "log₁₀ of the passages a second of an atom at the upper landing, by Arrhenius's law with an assumed, and not calculated, attempt frequency of 10¹³ per second. It leaves out getting away on the far side, and the atom's leaving by easier ways.", "at_100_C": {"r²SCAN+rVV10": -30.2, "HSE06+rVV10": -24.0, "rev-vdW-DF2": -30.1, "RPBE": -35.4, "spread_in_decades": 11.3}, "at_400_C": {"r²SCAN+rVV10": -11.0, "HSE06+rVV10": -7.5, "rev-vdW-DF2": -10.9, "RPBE": -13.8, "spread_in_decades": 6.3}}, "landing_from_above": {"height_A": 2.65, "nearest_neighbours_A": {"S": [2.22, 2.22, 2.23], "Mo": [2.67]}, "guest_hirshfeld_moment_muB": 0.57, "guest_bader_charge_e": 0.2, "largest_move_of_a_sheet_atom_A": 0.19, "cell_moment_muB": {"r²SCAN+rVV10": 1.0, "HSE06+rVV10": 1.0, "rev-vdW-DF2": 1.0, "RPBE": 1.0}, "highest_filled_and_lowest_empty_level_from_the_upper_vacuum_eV": {"r²SCAN+rVV10": [-5.47, -5.13], "HSE06+rVV10": [-5.76, -4.81]}}, "top_of_the_path": {"height_A": 0.67, "nearest_neighbours_A": {"S": [2.27, 2.3, 2.31, 2.56], "Mo": [2.46, 2.58, 2.61]}, "guest_hirshfeld_moment_muB": 0.29, "guest_bader_charge_e": 0.05, "sheet_bonds_opened": ["Mo–S from 2.40 to 4.23 Å", "Mo–S from 2.40 to 3.27 Å"], "sheet_bonds_made": ["Mo–S from 3.98 to 2.55 Å", "Mo–S from 3.98 to 2.63 Å"], "largest_move_of_a_sheet_atom_A": 1.39, "cell_moment_muB": {"r²SCAN+rVV10": 1.0, "HSE06+rVV10": 1.0, "rev-vdW-DF2": 1.0, "RPBE": 1.0}, "highest_filled_and_lowest_empty_level_from_the_upper_vacuum_eV": {"r²SCAN+rVV10": [-5.44, -5.13], "HSE06+rVV10": [-5.75, -4.99]}, "energy_of_bending_the_sheet_alone_eV": 7.39}, "path": {"about": "From above to below, in r²SCAN+rVV10, without the finer mesh. Energies count from the landing from above, and the images' include the smearing's entropy.", "steps": [{"minimum_eV": 0.0, "height_A": 2.65, "nearest_neighbours_A": {"S": [2.22, 2.22, 2.23], "Mo": [2.67]}}, {"hop": "not climbed, as it looked far lower than the highest"}, {"minimum_eV": 0.52, "height_A": 1.99, "nearest_neighbours_A": {"S": [2.1, 2.29, 2.29], "Mo": [2.7, 2.7, 3.1]}}, {"hop": "climbed", "top_eV": 3.14, "images_height_A": [1.99, 1.98, 1.47, 1.15, 0.67, 0.21, 0.0], "images_eV": [0.52, 0.75, 0.79, 2.69, 3.14, 2.61, 2.33], "images_cell_moment_muB": [1.0, 1.0, 1.0, 1.0, 1.0, 1.0, 1.0]}, {"minimum_eV": 2.33, "height_A": 0.0, "nearest_neighbours_A": {"S": [2.27, 2.27, 2.42, 2.42], "Mo": [2.33, 2.6, 2.65]}}, {"hop": "climbed", "top_eV": 3.14, "images_height_A": [0.0, -0.2, -0.67, -1.08, -1.39, -1.51, -1.9, -1.99], "images_eV": [2.33, 2.59, 3.14, 3.01, 1.16, 0.81, 0.82, 0.52], "images_cell_moment_muB": [1.0, 1.0, 1.0, 1.0, 1.0, 1.0, 1.0, 1.0]}, {"minimum_eV": 0.52, "height_A": -1.99, "nearest_neighbours_A": {"S": [2.1, 2.29, 2.29], "Mo": [2.7, 2.7, 3.1]}}, {"hop": "not climbed, as it looked far lower than the highest"}, {"minimum_eV": 0.0, "height_A": -2.65, "nearest_neighbours_A": {"S": [2.22, 2.22, 2.23], "Mo": [2.67]}}]}, "structures": {"about": "Cartesian positions in Å, from r²SCAN+rVV10, of the guest and of 24 of the sheet's atoms about its way.", "cell": [[14.276, 8.242, 0.0], [-14.276, 8.242, 0.0], [0.0, 0.0, 17.0]], "empty": ["Mo 4.76 -0.92 0.00", "Mo 3.17 1.83 0.00", "S 4.76 0.92 1.56", "S 4.76 0.92 -1.56", "Mo 0.00 1.83 0.00", "S 1.59 0.92 1.56", "S 1.59 0.92 -1.56", "S 0.00 3.66 1.56", "S 0.00 3.66 -1.56", "Mo 0.00 -3.66 0.00", "S 1.59 -4.58 1.56", "S 1.59 -4.58 -1.56", "Mo -1.59 -0.92 0.00", "S 0.00 -1.83 1.56", "S 0.00 -1.83 -1.56", "Mo 3.17 -3.66 0.00", "Mo 1.59 -0.92 0.00", "S 3.17 -1.83 1.56", "S 3.17 -1.83 -1.56", "S -3.17 -1.83 1.56", "S -3.17 -1.83 -1.56", "Mo -3.17 1.83 0.00", "S -1.59 0.92 1.56", "S -1.59 0.92 -1.56"], "landing_from_above": ["Ir 1.54 -0.91 2.70", "Mo 4.77 -0.88 0.02", "Mo 3.21 1.84 0.01", "S 4.78 0.94 1.57", "S 4.76 0.92 -1.56", "Mo 0.00 1.83 0.03", "S 1.62 1.05 1.67", "S 1.59 0.89 -1.51", "S -0.01 3.69 1.56", "S 0.00 3.65 -1.55", "Mo -0.01 -3.69 0.01", "S 1.57 -4.60 1.57", "S 1.59 -4.57 -1.55", "Mo -1.60 -0.92 0.02", "S -0.12 -1.93 1.66", "S 0.01 -1.83 -1.51", "Mo 3.15 -3.67 0.03", "Mo 1.57 -0.91 0.03", "S 3.28 -1.87 1.69", "S 3.14 -1.81 -1.50", "S -3.20 -1.84 1.56", "S -3.17 -1.83 -1.56", "Mo -3.17 1.83 0.01", "S -1.59 0.91 1.58", "S -1.57 0.91 -1.54"], "top_of_the_path": ["Ir 0.58 -0.23 0.84", "Mo 4.85 -0.90 0.03", "Mo 3.24 1.96 0.19", "S 4.82 0.91 1.62", "S 4.69 0.94 -1.48", "Mo 0.02 2.20 0.16", "S 1.62 1.46 1.95", "S 1.54 0.82 -0.99", "S -0.02 3.98 1.67", "S 0.03 3.79 -1.56", "Mo -0.35 -3.85 -0.05", "S 1.62 -4.42 1.41", "S 1.62 -4.43 -1.55", "Mo -1.79 -1.02 0.07", "S -0.32 -2.14 1.74", "S -0.24 -1.96 -1.54", "Mo 3.58 -3.80 -0.04", "Mo 1.60 -2.30 0.00", "S 3.37 -1.97 1.58", "S 3.31 -1.89 -1.57", "S -3.34 -1.91 1.59", "S -3.26 -1.84 -1.59", "Mo -3.13 1.85 0.04", "S -1.53 0.96 1.66", "S -1.50 0.95 -1.42"]}, "run_times": ["relaxation with r²SCAN+rVV10 in our DFT code (3 atoms): 6 s on 8 vCPUs (AMD EPYC).", "starting structures, relaxed by the learned potential PET-MAD-S 1.6 (81 atoms): 48 s on 4 vCPUs (AMD EPYC).", "r²SCAN+rVV10 relaxations in our DFT code, with searches for lower electronic states, 9 runs (81 to 82 atoms): 88 to 439 s each on 16 vCPUs (AMD EPYC).", "a search for resting places and paths, by the learned potential PET-MAD-S 1.6 (82 atoms): 1,271 s on 8 vCPUs (Intel Xeon).", "r²SCAN+rVV10 climbing elastic band in our DFT code, with a search for lower electronic states at its top, 2 runs (82 atoms): 1,374 to 1,492 s each on 16 vCPUs (AMD EPYC).", "single points in our DFT code, with searches for lower electronic states, by r²SCAN+rVV10, rev-vdW-DF2, RPBE, 4 runs (1 to 82 atoms): 139 to 676 s each on 16 vCPUs (AMD EPYC).", "HSE06+rVV10 single point in our DFT code, started from r²SCAN+rVV10's, with searches for lower electronic states, 4 runs (1 to 82 atoms): 32 to 102 s each on one H200.", "single points in our DFT code, with searches for lower electronic states, by r²SCAN+rVV10 (81 atoms): 236 s on 16 vCPUs (AMD EPYC).", "r²SCAN+rVV10 relaxation of the solid metal in our DFT code (1 atoms): 9 s on 8 vCPUs (AMD EPYC)."]}